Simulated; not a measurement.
{"formula": "SrYb2O4", "space_group": "Pnma", "property": "band gap and magnetic moments under pressure", "method": {"name": "r²SCAN, from cells of slightly less and more volume with the shape and atoms relaxed, at 0 K", "program": "dft", "known_error": "In our tests of r²SCAN on nine mostly stiff crystals without moments, the gap's dE/d ln V was on average 1.0 eV from the measured one and its dE/dP 7 meV per GPa, though a soft crystal's error per GPa can be many times that, and those tests say nothing of a magnet's slopes."}, "notes": ["The remaining notes are on the crystal's structure and ground state.", "r²SCAN binds trivalent Yb too weakly, by about 0.6 eV for each Yb atom beyond its usual error, and divalent YbCl₂ by 0.4, in our tests against measurement. It also puts Yb's filled 4f levels too high, which narrows the gap of a compound of divalent Yb or closes it.", "The ground state's band edges weren't searched for again with spin–orbit coupling, so its gap with that may be too wide. The ground state's two gaps alone don't show whether spin–orbit coupling has inverted the bands.", "Beside the open 4f shell of trivalent Ce, Eu or Yb, the gap in r²SCAN usually opens at the 4f levels, and was 4 to 8 times too narrow in our tests on five oxides.", "With spin–orbit coupling a gap in r²SCAN is usually too narrow, unless the bands are inverted, so it needn't be nearer the real one than the gap without.", "r²SCAN can choose the wrong magnetic order, or give one to a crystal that really has none."], "caution": "Some of these results are doubtful; see the notes after them.", "structure": {"cell": {"a": 9.946, "b": 3.354, "c": 11.777}, "sites": [["Sr", "4c", 0.2464, 0.25, 0.1509], ["Yb", "4c", 0.074, 0.25, 0.3877], ["Yb", "4c", 0.079, 0.25, 0.8912], ["O", "4c", 0.0751, 0.25, 0.5757], ["O", "4c", 0.2909, 0.25, 0.8269], ["O", "4c", 0.3771, 0.25, 0.5196], ["O", "4c", 0.4802, 0.25, 0.2834]], "relaxed_in": "r²SCAN", "starting_structure": "a measured one from the Crystallography Open Database"}, "values": {"gap_slope_with_pressure_meV_per_GPa": -0.7, "gap_slope_with_log_volume_eV": 0.09, "least_direct_gap_slope_with_log_volume_eV": -0.13, "log_moment_slope_with_log_volume": 0.01, "hydrostatic_bulk_modulus_GPa": 128}, "ground_state": {"method": "r²SCAN", "program": "dft", "energy_above_hull_meV_per_atom": 0, "band_gap_eV": 0.48, "band_gap_with_spin_orbit_eV": 0.35, "magnetic_order": "ferromagnetic", "kind_of_order_is_decided_in_this_method": false}, "notes_on_the_results": {"notes": ["With 2% less and more volume (steps of 0.02 in ln V), and the shape and atoms relaxed, in the same magnetic order, the pressure changes by +2.66 and −2.48 GPa, which is a bulk modulus of 128 GPa. Each 1% of volume changes a by 0.46%, b by 0.24% and c by 0.30%.", "The r²SCAN gap changes by −3 meV when squeezed and by +1 meV when stretched, so dE/d ln V is 0.09 eV and dE/dP is −0.7 meV per GPa. The two sides differ, so that slope is rough.", "The least direct gap changes by +2 meV when squeezed and by −3 meV when stretched, so its dE/d ln V is −0.13 eV and its dE/dP is 1.0 meV per GPa.", "The integral of the spin density's size, which is 0.30 μB per atom, changes by −0.02% when squeezed and by +0.02% when stretched, so d ln m/d ln V is 0.01. The net moment doesn't change.", "A slope of under 1 eV in the volume is within the method's error, so even its sign is unsure.", "Spin–orbit coupling may invert the bands, and these values, which leave it out, could then be far off.", "The remaining notes are on the crystal's structure and ground state.", "The magnetic order is undecided, since the lowest states are too close to rank with confidence."]}, "run_times": {"this_property": ["r²SCAN relaxation in a fixed cell, 6 runs (28 atoms, 108 k-points, spin-polarised): from 4.9 min (3 steps) to 18 min (7 steps) on 16 vCPUs (AMD EPYC), summing to 65 min.", "r²SCAN single point with band energies, 3 runs (28 atoms, 108 k-points, bands at 38 k-points, spin-polarised): 53 to 58 s each on 16 vCPUs (AMD EPYC), summing to 2.8 min.", "Together these used 18 vCPU-hours."]}}